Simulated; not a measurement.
{"step": "CH3NH* → CH2NH* + H*", "face": "CsCl-type RuSi(110)", "about": "Part of a network of reactions for the thermal atomic layer deposition of RuSi on itself. The slab was cut from the crystal at rev-vdW-DF2's lattice (a = 2.931 Å), and is 6.3 Å thick, with its lowest 50% of atoms held and Ru and Si outermost. In rev-vdW-DF2 it had the lowest surface energy of 8 endings of 5 low-index faces that aren't polar, each in its smallest cell, at chemical potentials midway between those of the film's equilibria with its two neighbouring solids. In rev-vdW-DF2's tests of this slab with Cl, CO and an adatom, a finer k-mesh than the energies' moved an energy of adsorption by up to 0.03 eV (1.5%), a wider cell (where the site was the same) by 0.02 eV (1.1%), and more held layers by 0.04 eV (2.2%), where the percentages are of those energies' mean size. The film is taken to be this form of the crystal, though it may grow in another, or be amorphous.", "method": "Plane-wave PAW DFT in our DFT code. rev-vdW-DF2 made the structures and vibrations, from starts that learned potentials proposed, and r²SCAN+rVV10, optB88-vdW and RPBE are single points on those structures. optB88-vdW is close kin to rev-vdW-DF2, so their agreement shows little, and RPBE has no dispersion, so it binds large fragments too weakly. A star marks what is adsorbed. Each fragment is alone in its cell on a clean face, where a film that grows is crowded and rough. Energies are electronic, with no zero-point energy unless they say so. The slab is Ru32Si32, with its lowest 32 atoms held, in a cell of 0.97 nm² by 22.5 Å, with a dipole correction. Its k-mesh is 2×2 shifted for structures and 3×3 for energies, which are extrapolated from a Gaussian smearing of 0.2 eV. Each energy had a search for lower electronic states. rev-vdW-DF2's also tested for a magnet, and the other methods have spin only where it found one. Wavenumbers are with the slab held still, so by the reduced mass the stretch of a bond to one of its atoms is too low, by up to about half where that atom is much the lighter. Reactants and products are each at their lowest found, and apart, from runs that aren't among those timed here. Atoms count as bonded within 1.22 times the sum of their covalent radii plus 0.1 Å, and hollows of different stacking aren't told apart.", "search": "The learned potential PET-MAD began 18 scans and 40 guesses with the bonds half made, and refined the lowest, which it also tried at 24 other places. Another learned potential climbed from 32 copies of the lowest tops. DFT tried 2 of the lowest paths, and a lower one may exist. Moves between sites and conformers are taken to be faster than the step. One calculator jumped between all these structures, which is the likely cause of any warning on its trajectory's energy.", "known_errors": ["Against 15 barriers of small molecules on Ru, Rh, Ir and NiAl, derived from measurements (three are those of functionals that match molecular beams, one of them RPBE), the mean absolute error was 0.41 eV (46% of the mean size) in rev-vdW-DF2, 0.50 (55%) in r²SCAN+rVV10, 0.35 (39%) in optB88-vdW and 0.16 (18%) in RPBE. On average rev-vdW-DF2 put the 7 from the gas 0.56 eV (77%) too low, the 5 splittings on the surface 0.29 eV (31%) too low and the 3 recombinations 0.28 eV (22%) too high. In rev-vdW-DF2, 29 differences between them of over 0.2 eV (0.87 on average) were 58% off, and 86% had the right sign. So rev-vdW-DF2 missed our pass mark (0.2 eV and 25%, with differences under 50% off and 85% right in sign). RPBE met it. Trends between faces are barely tested. No measured case had a halogen, a precursor or a large ligand, or was on Mo or a silicide.", "A random 162 steps were searched again on PET-MAD alone, about three times as hard and from another seed. In rev-vdW-DF2 its top was over 0.1 eV lower (about 14% of a typical barrier) in 24, and that much higher in 11. Only 10 of the lower ones were converged saddles that lead to the products, and those were at most 0.5 eV lower.", "As a test of the program alone, VASP made r²SCAN+rVV10 single points on the same structures for 1099 steps of smaller fragments without spin. Its barriers differed from our DFT code's by a mean 0.004 eV (0.6% of their mean size), and by at most 0.03."], "outcome": "The top is a saddle that was converged on DFT's forces, with a negative curvature along its mode. DFT relaxations from its two sides gave the structures before and after it. Those could stop at 0.05 eV/Å, so either may be a shelf and no true minimum.", "top_above_the_reactants_eV": {"rev-vdW-DF2": 0.89, "r²SCAN+rVV10": 0.87, "optB88-vdW": 1.05, "RPBE": 1.14, "range": "0.27 eV, 27% of their mean size (0.18 eV without RPBE)"}, "reaction_energy_eV": {"rev-vdW-DF2": 0.38, "r²SCAN+rVV10": 0.38, "optB88-vdW": 0.49, "RPBE": 0.62, "range": "0.24 eV, 51% of their mean size (0.11 eV without RPBE)", "signs": "agree"}, "rates": {"about": "By transition-state theory, at kT/h over the highest in free energy of the top and the two sides, with no tunnelling, diffusion or count of equivalent paths. Where two fragments meet, a constant is per site, and is to be multiplied by both coverages. The adsorbate's atoms vibrate harmonically on a rigid slab, with imaginary modes and those under 50 cm⁻¹ raised to that, which understates the entropy of what is loosely bound.", "°C": [200, 300, 400], "forward": {"rev-vdW-DF2_zero_point_change_to_the_top_eV": -0.14, "rev-vdW-DF2_prefactor_over_the_top_at_300_°C_per_s": "1.8e+12", "log10_rate_constant_per_s": {"rev-vdW-DF2": [4.2, 5.6, 6.6], "r²SCAN+rVV10": [4.4, 5.8, 6.8], "optB88-vdW": [2.5, 4.3, 5.5], "RPBE": [1.5, 3.4, 4.8], "range": [2.9, 2.4, 2.0], "range_without_RPBE": [1.9, 1.5, 1.3]}}, "backward": {"rev-vdW-DF2_zero_point_change_to_the_top_eV": 0.01, "rev-vdW-DF2_prefactor_over_the_top_at_300_°C_per_s": "5.8e+12", "log10_rate_constant_per_s": {"rev-vdW-DF2": [7.1, 8.1, 8.8], "r²SCAN+rVV10": [7.3, 8.3, 9.0], "optB88-vdW": [6.7, 7.8, 8.5], "RPBE": [7.1, 8.1, 8.8], "range": [0.6, 0.5, 0.5], "range_without_RPBE": [0.6, 0.5, 0.5]}}}, "in_rev-vdW-DF2": {"apart": {"CH3NH*": "N to 1 Ru and 1 Si", "CH2NH*": "C to 1 Ru; N to 1 Ru and 1 Si", "H*": "H to 1 Ru"}, "along_the_path": {"before": {"eV_against_the_top_on_the_structures_mesh": -0.87, "parting_C1–H3_Å": 1.1, "bonded": "N to 1 Ru and 1 Si"}, "top": {"eV_against_the_top_on_the_structures_mesh": 0.0, "parting_C1–H3_Å": 1.57, "bonded": "C to 1 Ru; H to 1 Ru; N to 1 Ru and 1 Si"}, "after": {"eV_against_the_top_on_the_structures_mesh": -0.23, "parting_C1–H3_Å": 2.28, "bonded": "C to 1 Ru; H to 1 Ru and 1 Si; N to 1 Ru and 1 Si"}}, "at_the_top": {"bonds_to_the_slab_Å": {"C1–Ru(s)": [2.26], "H3–Ru(s)": [1.63], "N5–Si(s)": [1.83], "N5–Ru(s)": [2.22]}, "own_bonds_Å": {"C1–H2": 1.1, "C1–H4": 1.1, "C1–N5": 1.47, "N5–H6": 1.03}, "bader_charge_e": -0.76, "bader_charges_e": {"C1": 0.17, "H2": 0.03, "H3": -0.0, "H4": 0.03, "N5": -1.35, "H6": 0.36}, "work_function_eV": {"clean": 5.14, "with_it": 4.45}, "d_band_centre_of_the_bonded_atoms_when_clean_eV": -1.33, "largest_move_of_a_slab_atom_Å": 0.23, "wavenumbers_cm-1": "748i 200 269 317 359 479 576 771 824 983 1158 1187 1284 1430 1981 2932 2983 3266", "structure_Å": "C1 0.00 0.00 2.00; H2 1.01 0.14 2.41; H3 -0.37 1.47 1.56; H4 -0.75 0.16 2.79; N5 -0.18 -1.34 1.43; H6 -0.26 -2.09 2.14; Ru(s) -0.19 1.04 0.00; Si(s) 0.92 -1.66 0.01; Ru(s) -1.78 -1.38 -0.10"}}, "run_times": ["a search for a fragment's poses with the learned potential PET-MAD (70 atoms): 447 s on 16 vCPUs (Intel Xeon).", "a search for a step's saddles with the learned potential PET-MAD (70 atoms): 492 s on 16 vCPUs (AMD EPYC).", "rev-vdW-DF2 search for a saddle and its ends in our DFT code, with the learned potential PET-MAD choosing the steps (70 atoms): 536 s on 16 vCPUs (Intel Xeon).", "rev-vdW-DF2 relaxation of a slab in our DFT code (64 atoms): 22 s on 16 vCPUs (AMD EPYC).", "rev-vdW-DF2 single point on a slab in our DFT code, with a search for lower electronic states, 3 runs (64 to 70 atoms): 13 to 146 s each on 16 vCPUs (AMD EPYC).", "r²SCAN+rVV10 single point on a slab in our DFT code, with a search for lower electronic states, 2 runs (64 to 70 atoms): 57 to 79 s each on 16 vCPUs (AMD EPYC).", "optB88-vdW single point on a slab in our DFT code, with a search for lower electronic states, 2 runs (64 to 70 atoms): 25 to 33 s each on 16 vCPUs (AMD EPYC).", "RPBE single point on a slab in our DFT code, with a search for lower electronic states, 2 runs (64 to 70 atoms): 15 to 22 s each on 16 vCPUs (AMD EPYC).", "searches for saddles and their ends with a learned potential, and not DFT (70 atoms): 13 s on one shared H100.", "rev-vdW-DF2 force constants of an adsorbate by finite differences in our DFT code (70 atoms): 313 s on 16 vCPUs (AMD EPYC)."]}